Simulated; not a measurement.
{"formula": "BaInAs", "space_group": "P3m1", "property": "refractive index and optical absorption", "method": {"name": "r²SCAN+rVV10 by independent particles, moved to HSE06's gap, without excitons, local fields, phonons or spin–orbit coupling", "program": "dft", "known_error": "In our tests on 54 crystals with direct gaps over 1.2 eV, it missed the refractive index measured below the gap by 3% on average, while Abbe numbers were about a quarter too high, and absorption near the edge was often only half the measured."}, "notes": ["Coordinates of k are in the reciprocal axes of the conventional cell."], "caution": "The crystal's structure or ground state is in some doubt; see the notes after the results.", "values": {"refractive_index_at_long_wavelengths": 3.77, "electronic_permittivity": 14.2, "refractive_index_at_589_nm": 3.71, "refractive_index_at_589_nm_by_polarisation": {"across c": 3.91, "along c": 3.31}, "birefringence_at_long_wavelengths": 0.172, "birefringence_at_589_nm": 0.599, "abbe_number": null, "onset_of_direct_absorption_at_1_per_μm_eV": 0.93, "onset_above_band_gap_eV": 0.18, "onset_of_direct_absorption_at_10_per_μm_eV": 1.36, "direct_absorption_at_589_nm_per_μm": 36, "efficiency_of_an_ideal_solar_cell_0.5_μm_thick_by_direct_absorption_percent": 22.7}, "structure": {"cell": {"a": 4.465, "c": 5.633}, "sites": [["Ba", "1a", 0, 0, 0], ["In", "1b", "1/3", "2/3", 0.4386], ["As", "1c", "2/3", "1/3", 0.6499]], "relaxed_in": "r²SCAN+rVV10", "starting_structure": "a calculated one from the Alexandria database"}, "ground_state": {"method": "r²SCAN+rVV10", "program": "dft", "energy_above_hull_meV_per_atom": 113, "magnetic_order": "none"}, "notes_on_the_results": {"notes": ["Every transition is moved up by 0.05 eV, which makes the least direct gap 0.93 eV, as in HSE06. The band gap in HSE06 is 0.76 eV, and without phonons nothing is absorbed between the two.", "The transition across r²SCAN+rVV10's least direct gap, at a point near k = (0.08, 0, 0.46), is allowed: its Kane energy 2|p|²/m is 3.00 eV, as a mean over polarisations (2.8 across c and 3.3 along c).", "Up to 8 eV, the mean ε₂, smoothed by 0.1 eV, has peaks of 13 at 2.0 eV and 16 at 3.7 eV.", "Light of 589 nm lies above the direct gap, so the index there is the real part of a complex one, which we haven't tested and which can change fast with the wavelength. The mean index doesn't rise from 656 nm to 486, where it is 4.29 and 3.55, so it has no Abbe number.", "Sunlight (AM1.5G) offers 57.1 mA/cm² above the band gap of 0.76 eV, of which a film 500 nm thick on a mirror, with no reflection at its front, absorbs 51.6 by direct transitions. With only the radiative loss of a perfect absorber with that gap, a film's efficiency would be 22.7%.", "The onsets share the error of HSE06's gap. In our tests on 27 semiconductors to which it gave under 1 eV, HSE06 missed the measured gap by 0.2 eV on average.", "The remaining notes are on the crystal's structure and ground state.", "The crystal lies 113 meV per atom above another structure of this formula, one from OQMD in space group Pnma.", "At its size, the gap in r²SCAN+rVV10 is typically 20 to 40% too narrow, by our tests, and can be under half the real one."]}, "run_times": {"this_property": ["HSE06 single point with band energies (3 atoms, 144 k-points, bands at 1 k-point): 11 s on 16 vCPUs (AMD EPYC).", "r²SCAN+rVV10 single point with independent-particle optics (3 atoms, 448 k-points, 42 bands, k·p interpolation between the k-points): 19 s on 4 vCPUs (AMD EPYC).", "r²SCAN+rVV10 single point with independent-particle optics (3 atoms, 448 k-points, 1 k-point for the optics, 11 empty bands): 13 s on 4 vCPUs (AMD EPYC).", "Together these used 5.1 vCPU-minutes."]}}